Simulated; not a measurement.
{"formula": "Na2AgPbF8", "space_group": "Cmmm", "property": "orbital make-up of the electronic states", "method": {"name": "r²SCAN, with Löwdin's projections of the states", "program": "our DFT code", "known_error": "In our tests on 61 crystals, our DFT code and VASP agreed within 0.05 eV on a centre and 1 point on a share nine times in ten, but another choice of orbitals often changes a share by 10 to 60% of itself, and typically moves a centre by 0.1 eV, or by 0.3 for an early metal's d and 0.7 for a metal's p."}, "notes": ["Our DFT code projects the states on free atoms' orbitals, made orthogonal by Löwdin's method, and our own script averages over energy, so counts and shares are approximate.", "A shell's centre is the mean energy of the middle 80% of its filled states, over all its element's atoms, and its marks are the means around their 10% and 90% points. Its count includes its share of the bonds, so a formally empty shell has one too.", "What a shell has below the lowest energy that is counted, as in the 2s bands of N, O and F, is left out, so its count can be short.", "Energies are from the valence-band top, and states are counted down to −12 eV, or −17 for Pb 6s. A shell may have gaps between its marks, so its centre is a mean and needn't be a level. Weight in a distant band can pull a mark far out, and the centre too.", "The shares of the highest filled and the lowest empty state are means over any states that are degenerate with them. Those within 0.3 eV can differ, since a flatter band nearby can outweigh that state.", "The rest of the states lies in shells that aren't named, such as most elements' outer s, or in no orbital, as between the atoms. Most metals' empty p shells aren't projected on, so their neighbours' counts and shares take in part of that weight.", "These states are calculated without spin–orbit coupling, which would split Pb 6p.", "The remaining notes are on the crystal's structure and ground state.", "r²SCAN can choose the wrong magnetic order, or give one to a crystal that really has none."], "caution": "The crystal's structure or ground state is in some doubt; see the notes after the results.", "values": {"filled_shells": {"Ag 4d": {"electrons_per_atom": 9.3, "centre_eV": -2.15, "lower_mark_eV": -4.3, "upper_mark_eV": -0.5}, "Pb 6s": {"electrons_per_atom": 0.8, "centre_eV": -7.58, "lower_mark_eV": -7.6, "upper_mark_eV": -7.5}, "Pb 6p": {"electrons_per_atom": 0.7, "centre_eV": -4.45, "lower_mark_eV": -4.7, "upper_mark_eV": -3.1}, "F 2p": {"electrons_per_atom": 5.6, "centre_eV": -2.89, "lower_mark_eV": -4.5, "upper_mark_eV": -1.5}}, "shares_within_0.3_eV_of_the_valence_band_top_percent": {"F 2p": 50, "Ag 4d": 44, "the rest": 5}, "shares_within_0.3_eV_of_the_conduction_band_bottom_percent": {"Ag 4d": 54, "F 2p": 37, "Pb 6s": 1, "the rest": 8}, "shares_of_the_highest_filled_state_percent": {"F 2p": 51, "Ag 4d": 44, "the rest": 5}, "shares_of_the_lowest_empty_state_percent": {"Ag 4d": 54, "F 2p": 36, "Pb 6s": 1, "the rest": 8}}, "structure": {"cell": {"a": 6.941, "b": 7.295, "c": 7.078}, "sites": [["Na", "4k", 0, 0, 0.2414], ["Ag", "2b", 0.5, 0, 0], ["Pb", "2c", 0.5, 0, 0.5], ["F", "4g", 0.2104, 0, 0], ["F", "4h", 0.2035, 0, 0.5], ["F", "8n", 0, 0.3114, 0.278]], "relaxed_in": "r²SCAN", "starting_structure": "a calculated one from the Alexandria database"}, "ground_state": {"method": "r²SCAN", "program": "our DFT code", "energy_above_hull_meV_per_atom": 32, "magnetic_order": "antiferromagnetic"}, "notes_on_the_results": {"notes": ["The remaining notes are on the crystal's structure and ground state.", "The crystal's relaxation began in space group P-1 with 12 atoms in the primitive cell, and ended within 0.03 Å of the higher symmetry of space group Cmmm.", "Without a U, the gap in r²SCAN of a compound with moments on an open d shell can be several times too narrow."]}, "run_times": {"this_property": ["Our DFT code, r²SCAN single point with density of states (24 atoms, 45 k-points, 539-point k-mesh for the density of states, spin-polarised): 2.3 min on 16 vCPUs (Intel Xeon)."]}}